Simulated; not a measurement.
{"formula": "Na2TcCl2F4", "space_group": "C2/m", "property": "electric field gradients and quadrupole couplings", "method": {"name": "r²SCAN", "program": "dft", "known_error": "In our tests on 74 crystals, none a known magnet or with a U, 83 quadrupole couplings lay typically 10% from the measured ones, but small ones can be far off, and in four salts with nearly degenerate d orbitals Fe's Mössbauer splittings were mostly 1.6 to 3 times too large."}, "notes": ["The gradients are for atoms at rest. Vzz is the tensor's principal value of largest size. A coupling is the size of eQVzz/h, for the isotope's tabulated quadrupole moment Q (Stone, IAEA, INDC(NDS)-0833, 2021).", "The gradients are those of the magnetic state, whose order, uneven filling of the orbitals or slight distortion can give a site a gradient or an asymmetry that the structure's symmetry forbids. Where it makes a site's atoms differ, the largest is given. An NQR line leaves out the hyperfine field of that order, which would split it.", "The remaining notes are on the crystal's structure and ground state.", "r²SCAN can choose the wrong magnetic order, or give one to a crystal that really has none."], "caution": "The crystal's structure or ground state is in some doubt; see the notes after the results.", "structure": {"cell": {"a": 10.491, "b": 6.989, "c": 5.884, "beta": 132.63}, "sites": [["Na", "4i", 0.3175, 0, 1.0223], ["Tc", "2a", 0, 0, 0], ["Cl", "4i", 0.2784, 0, 0.5005], ["F", "8j", 0.0872, 0.1891, 0.891]], "relaxed_in": "r²SCAN", "starting_structure": "a calculated one from the Alexandria database"}, "values": {"sites": {"Na": {"Vzz_1e21_V_per_m2": -1.14, "asymmetry": 0.71, "isotope": "23Na", "quadrupole_coupling_size_MHz": 2.87, "highest_NQR_line_MHz": 1.55}, "Tc": {"Vzz_1e21_V_per_m2": 6.21, "asymmetry": 0.33, "isotope": "99Tc", "quadrupole_coupling_size_MHz": 19.4, "highest_NQR_line_MHz": 3.2}, "Cl": {"Vzz_1e21_V_per_m2": 15.3, "asymmetry": 0.41, "Vzz_axis": "towards a neighbouring Tc", "isotope": "35Cl", "quadrupole_coupling_size_MHz": 30.2, "highest_NQR_line_MHz": 15.5}, "F": {"Vzz_1e21_V_per_m2": 10.9, "asymmetry": 0.16}}}, "ground_state": {"method": "r²SCAN", "program": "dft", "energy_above_hull_meV_per_atom": 47, "magnetic_order": "ferromagnetic", "kind_of_order_is_decided_in_this_method": false}, "notes_on_the_results": {"notes": ["By Löwdin's projections, Cl's p orbital along the axis of Vzz holds 1.66 electrons, and the two across it 1.92 each on average. These counts move charge from anions to cations, so they compare only between sites with like neighbours, and to about 0.03 electron. In our tests such counts followed large changes of a gradient, but not always those of about 10%.", "The remaining notes are on the crystal's structure and ground state.", "The crystal's relaxation moved far from the starting structure.", "The magnetic order is undecided, since the lowest states are too close to rank with confidence.", "The gap depends on the order: in r²SCAN and on the same k-points, another state, with opposed spins and no net moment, has a gap that is 0.30 eV wider.", "Without a U, the gap in r²SCAN of a compound with moments on an open d shell can be several times too narrow."]}, "run_times": {"this_property": ["r²SCAN single point with electric field gradients (9 atoms, 256 k-points, spin-polarised): 18 s on 16 vCPUs (Intel Xeon).", "r²SCAN single point (9 atoms, 256 k-points, spin-polarised): 20 s on 16 vCPUs (Intel Xeon).", "Together these used 10 vCPU-minutes."]}}